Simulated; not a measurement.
{"series": "The 180° wall on (100), in BaTiO₃, a bulk crystal with a and b held at SrTiO₃'s measured lattice constant (doi:10.1007/s002690000103) and c relaxed, as in an epitaxial film, with a defect at (0.5, 0.5, 0.5) and (0.5, 0.5, 0) of the non-polar parent's cell, in a supercell of 180 sites", "what_changes": "the defect", "about": "These values are gathered from the members' own records, and the series may have further members that aren't given here. A pair of members is compared in the methods that have both. The methods disagree on it if two put it in opposite orders, each by more than any stated margin, and it's otherwise too close to tell if one is within that margin. Signs are counted likewise. A percentage is null where the mean size is within the margin. Agreement between methods doesn't show that they're right.", "quantities": [{"quantity": "the defect's binding energy to the wall, in eV", "methods_and_checks": ["Plane-wave PAW DFT at 0 K in the DFT code. The structures are r²SCAN+rVV10's, and the other methods are single points on those. No measured binding energy was found. In cells of 1.5 to 2.25 times the area, those of 54 cases in wurtzites changed on average by 7% of their mean size (one more took another form), three in PbTiO₃ by 27% and nine in HfO₂ by 23%."], "members": [{"member": "Fe in place of Ti paired with a vacancy of O, with a charge of +1", "note": "In PBEsol the filled and empty levels of one structure lie only 0.14 eV apart, so its charges may not be where they are named. In LDA the filled and empty levels of one structure lie only 0.00 eV apart, so its charges may not be where they are named. In LDA the cell's moment differs by 0.7 µB between the structures. Deep in A the defect shifted 1 of the rows beside it by over a third of a reversal. ", "r²SCAN+rVV10": 0.022, "r²SCAN": 0.023, "PBEsol": 0.029, "LDA": 0.022, "HSE06": 0.023}, {"member": "Mg in place of Ti paired with a vacancy of O, neutral", "note": "Deep in A the defect shifted 1 of the rows beside it by over a third of a reversal. ", "r²SCAN+rVV10": 0.022, "r²SCAN": 0.022, "PBEsol": 0.025, "LDA": 0.023, "HSE06": 0.021}, {"member": "Mn in place of Ti paired with a vacancy of O, neutral", "note": "In r²SCAN+rVV10 the filled and empty levels of one structure lie only 0.07 eV apart, so its charges may not be where they are named. In r²SCAN the filled and empty levels of one structure lie only 0.07 eV apart, so its charges may not be where they are named. In PBEsol the filled and empty levels of one structure lie only 0.00 eV apart, so its charges may not be where they are named. In PBEsol the cell's moment differs by 0.3 µB between the structures. In LDA the filled and empty levels of one structure lie only 0.00 eV apart, so its charges may not be where they are named. In LDA the cell's moment differs by 0.4 µB between the structures. Deep in A the defect shifted 1 of the rows beside it by over a third of a reversal. ", "r²SCAN+rVV10": 0.052, "r²SCAN": 0.053, "PBEsol": 0.047, "LDA": 0.04, "HSE06": 0.043}], "agreement": {"margin": 0.02, "all methods": {"on_each_member's_sign": {"agree": 3, "disagree": 0}, "on_each_pair's_order": {"agree": 0, "disagree": 0, "too_close_to_tell": 3}}, "r²SCAN against r²SCAN+rVV10": {"on_each_member's_sign": {"agree": 3, "disagree": 0}, "on_each_pair's_order": {"agree": 2, "disagree": 0, "too_close_to_tell": 1}, "mean_difference": 0.000667, "mean_absolute_difference_as_percent_of_the_mean_size": 2.1, "mean_absolute_difference_in_changes_between_members_as_percent_of_their_mean_size": null}, "PBEsol against r²SCAN+rVV10": {"on_each_member's_sign": {"agree": 3, "disagree": 0}, "on_each_pair's_order": {"agree": 1, "disagree": 0, "too_close_to_tell": 2}, "mean_difference": 0.00167, "mean_absolute_difference_as_percent_of_the_mean_size": 15.6, "mean_absolute_difference_in_changes_between_members_as_percent_of_their_mean_size": null}, "LDA against r²SCAN+rVV10": {"on_each_member's_sign": {"agree": 3, "disagree": 0}, "on_each_pair's_order": {"agree": 0, "disagree": 0, "too_close_to_tell": 3}, "mean_difference": -0.00367, "mean_absolute_difference_as_percent_of_the_mean_size": 13.5, "mean_absolute_difference_in_changes_between_members_as_percent_of_their_mean_size": null}, "HSE06 against r²SCAN+rVV10": {"on_each_member's_sign": {"agree": 3, "disagree": 0}, "on_each_pair's_order": {"agree": 1, "disagree": 0, "too_close_to_tell": 2}, "mean_difference": -0.003, "mean_absolute_difference_as_percent_of_the_mean_size": 11.5, "mean_absolute_difference_in_changes_between_members_as_percent_of_their_mean_size": null}}}, {"quantity": "the barrier of the step through the defect, as the mean of its two directions, less the clean wall's, in eV", "methods_and_checks": ["Plane-wave PAW DFT at 0 K in the DFT code. The structures are r²SCAN+rVV10's, and the other methods are single points on those. These barriers are for a periodic cell, and none has been checked against a measurement. In AlN eight defects' effects on one changed by 100% of their mean size, on average, in a cell of twice the area. The wall was held flat, so that all the rows of atoms in one plane reverse together. A wall that moves row by row meets lower barriers."], "members": [{"member": "Fe in place of Ti paired with a vacancy of O, with a charge of +1", "note": "In PBEsol the filled and empty levels of one structure lie only 0.14 eV apart, so its charges may not be where they are named. In LDA the filled and empty levels of one structure lie only 0.00 eV apart, so its charges may not be where they are named. In LDA the cell's moment differs by 0.7 µB between the structures. Deep in A the defect shifted 1 of the rows beside it by over a third of a reversal. ", "r²SCAN+rVV10": -0.181, "r²SCAN": -0.189, "PBEsol": -0.188, "LDA": -0.218, "HSE06": -0.24}, {"member": "Mg in place of Ti paired with a vacancy of O, neutral", "note": "Deep in A the defect shifted 1 of the rows beside it by over a third of a reversal. ", "r²SCAN+rVV10": -0.197, "r²SCAN": -0.206, "PBEsol": -0.201, "LDA": -0.223, "HSE06": -0.263}, {"member": "Mn in place of Ti paired with a vacancy of O, neutral", "note": "In r²SCAN+rVV10 the filled and empty levels of one structure lie only 0.07 eV apart, so its charges may not be where they are named. In r²SCAN the filled and empty levels of one structure lie only 0.07 eV apart, so its charges may not be where they are named. In PBEsol the filled and empty levels of one structure lie only 0.00 eV apart, so its charges may not be where they are named. In PBEsol the cell's moment differs by 0.3 µB between the structures. In LDA the filled and empty levels of one structure lie only 0.00 eV apart, so its charges may not be where they are named. In LDA the cell's moment differs by 0.4 µB between the structures. Deep in A the defect shifted 1 of the rows beside it by over a third of a reversal. ", "r²SCAN+rVV10": -0.192, "r²SCAN": -0.201, "PBEsol": -0.2, "LDA": -0.226, "HSE06": -0.254}], "agreement": {"margin": 0.02, "all methods": {"on_each_member's_sign": {"agree": 3, "disagree": 0}, "on_each_pair's_order": {"agree": 0, "disagree": 0, "too_close_to_tell": 3}}, "r²SCAN against r²SCAN+rVV10": {"on_each_member's_sign": {"agree": 3, "disagree": 0}, "on_each_pair's_order": {"agree": 0, "disagree": 0, "too_close_to_tell": 3}, "mean_difference": -0.00867, "mean_absolute_difference_as_percent_of_the_mean_size": 4.6, "mean_absolute_difference_in_changes_between_members_as_percent_of_their_mean_size": null}, "PBEsol against r²SCAN+rVV10": {"on_each_member's_sign": {"agree": 3, "disagree": 0}, "on_each_pair's_order": {"agree": 0, "disagree": 0, "too_close_to_tell": 3}, "mean_difference": -0.00633, "mean_absolute_difference_as_percent_of_the_mean_size": 3.3, "mean_absolute_difference_in_changes_between_members_as_percent_of_their_mean_size": null}, "LDA against r²SCAN+rVV10": {"on_each_member's_sign": {"agree": 3, "disagree": 0}, "on_each_pair's_order": {"agree": 0, "disagree": 0, "too_close_to_tell": 3}, "mean_difference": -0.0323, "mean_absolute_difference_as_percent_of_the_mean_size": 17.0, "mean_absolute_difference_in_changes_between_members_as_percent_of_their_mean_size": null}, "HSE06 against r²SCAN+rVV10": {"on_each_member's_sign": {"agree": 3, "disagree": 0}, "on_each_pair's_order": {"agree": 0, "disagree": 0, "too_close_to_tell": 3}, "mean_difference": -0.0623, "mean_absolute_difference_as_percent_of_the_mean_size": 32.8, "mean_absolute_difference_in_changes_between_members_as_percent_of_their_mean_size": null}}}, {"quantity": "the highest climb to pass the defect, in the harder direction, less the clean wall's barrier, in eV", "methods_and_checks": ["Plane-wave PAW DFT at 0 K in the DFT code. The structures are r²SCAN+rVV10's, and the other methods are single points on those. These barriers are for a periodic cell, and none has been checked against a measurement. In AlN eight defects' effects on one changed by 100% of their mean size, on average, in a cell of twice the area. The wall was held flat, so that all the rows of atoms in one plane reverse together. A wall that moves row by row meets lower barriers."], "members": [{"member": "Fe in place of Ti paired with a vacancy of O, with a charge of +1", "note": "In PBEsol the filled and empty levels of one structure lie only 0.14 eV apart, so its charges may not be where they are named. In LDA the filled and empty levels of one structure lie only 0.00 eV apart, so its charges may not be where they are named. In LDA the cell's moment differs by 0.7 µB between the structures. Deep in A the defect shifted 1 of the rows beside it by over a third of a reversal. ", "r²SCAN+rVV10": 0.051, "r²SCAN": 0.052, "PBEsol": 0.053, "LDA": 0.073, "HSE06": 0.06}, {"member": "Mg in place of Ti paired with a vacancy of O, neutral", "note": "Deep in A the defect shifted 1 of the rows beside it by over a third of a reversal. ", "r²SCAN+rVV10": 0.059, "r²SCAN": 0.06, "PBEsol": 0.063, "LDA": 0.068, "HSE06": 0.065}, {"member": "Mn in place of Ti paired with a vacancy of O, neutral", "note": "In r²SCAN+rVV10 the filled and empty levels of one structure lie only 0.07 eV apart, so its charges may not be where they are named. In r²SCAN the filled and empty levels of one structure lie only 0.07 eV apart, so its charges may not be where they are named. In PBEsol the filled and empty levels of one structure lie only 0.00 eV apart, so its charges may not be where they are named. In PBEsol the cell's moment differs by 0.3 µB between the structures. In LDA the filled and empty levels of one structure lie only 0.00 eV apart, so its charges may not be where they are named. In LDA the cell's moment differs by 0.4 µB between the structures. Deep in A the defect shifted 1 of the rows beside it by over a third of a reversal. ", "r²SCAN+rVV10": 0.053, "r²SCAN": 0.054, "PBEsol": 0.05, "LDA": 0.058, "HSE06": 0.065}], "agreement": {"margin": 0.02, "all methods": {"on_each_member's_sign": {"agree": 3, "disagree": 0}, "on_each_pair's_order": {"agree": 0, "disagree": 0, "too_close_to_tell": 3}}, "r²SCAN against r²SCAN+rVV10": {"on_each_member's_sign": {"agree": 3, "disagree": 0}, "on_each_pair's_order": {"agree": 0, "disagree": 0, "too_close_to_tell": 3}, "mean_difference": 0.001, "mean_absolute_difference_as_percent_of_the_mean_size": 1.8, "mean_absolute_difference_in_changes_between_members_as_percent_of_their_mean_size": null}, "PBEsol against r²SCAN+rVV10": {"on_each_member's_sign": {"agree": 3, "disagree": 0}, "on_each_pair's_order": {"agree": 0, "disagree": 0, "too_close_to_tell": 3}, "mean_difference": 0.001, "mean_absolute_difference_as_percent_of_the_mean_size": 5.5, "mean_absolute_difference_in_changes_between_members_as_percent_of_their_mean_size": null}, "LDA against r²SCAN+rVV10": {"on_each_member's_sign": {"agree": 3, "disagree": 0}, "on_each_pair's_order": {"agree": 0, "disagree": 0, "too_close_to_tell": 3}, "mean_difference": 0.012, "mean_absolute_difference_as_percent_of_the_mean_size": 22.1, "mean_absolute_difference_in_changes_between_members_as_percent_of_their_mean_size": null}, "HSE06 against r²SCAN+rVV10": {"on_each_member's_sign": {"agree": 3, "disagree": 0}, "on_each_pair's_order": {"agree": 0, "disagree": 0, "too_close_to_tell": 3}, "mean_difference": 0.009, "mean_absolute_difference_as_percent_of_the_mean_size": 16.6, "mean_absolute_difference_in_changes_between_members_as_percent_of_their_mean_size": null}}}]}